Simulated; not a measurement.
{"material": "amorphous Ta₀.₆Al₀.₄O₂.₁ on InGaAs₂", "family": "amorphous insulators on silicon, germanium and other cubic channels", "design": {"channel": "InGaAs2", "host": "Ta", "guest": "Al", "share": 0.4, "nitrogen": 0}, "what": "one periodic stack of amorphous Ta₀.₆Al₀.₄O₂.₁ and InGaAs₂(001), with two interfaces", "formula": "Al19Ga24In24Ta29As40O113", "method": "A stack is periodic, with two abrupt interfaces on InGaAs₂(001), and has no native oxide, interlayer, hydrogen or fixed charge. Both of the channel's faces end in Ga and In. The insulator has just enough extra anions to take the electrons of the faces' cut bonds. The channel is an unstrained, ordered cell of eight atoms, and not a random alloy. The insulator was melted and quenched between the faces by the learned potential PET-MAD, with every mass set to 25 u, under restraints that keep the channel whole, its back bonds free of anions, the anions apart and the film unpolarised. Then r²SCAN relaxed it for up to about eight steps at one k-point, with the channel's inner planes held, and lined up the two sides by the potentials at their atoms. The insulator's edges are medians over 6 cells of the glass alone, which PET-MAD quenched and r²SCAN relaxed. They are from PBE0 with 1/ε∞ of exact exchange, in one snapshot of PET-MAD's zero-point and 300 K vibrations. The channel's edges are HSE06's at r²SCAN's lattice, with the valence edge raised as spin–orbit coupling raises r²SCAN's. The code is our DFT code, but for the channel's lattice and spin–orbit shift and the glass's ε∞, which are VASP's.", "check_against_measurements": {"summary": "This method failed its check, against internal photoemission from one group on 12 channels and photoemission from seven groups on silicon. Between channels, a change in the insulator's conduction edge over the channel's valence edge was 0.68 eV off (root mean square), where 0.5 was allowed and predicting no change gives 0.70. A change of insulator was 0.69 eV off for electrons, against 0.64, and 0.87 for holes, against 0.92. Without silica, both were about twice as far off as predicting no change. Against internal photoemission, the conduction edges of insulators other than silica lay 0.5 eV too low on silicon, on average, and 0.5 eV too high on germanium. Barriers for holes were 0.7 eV too high on average, and Al₂O₃'s and HfO₂'s on silicon 0.9 to 2.3 eV too high. Nine of the alloy channels weren't compared, SiGe among them. The channel's gap, which the barrier for electrons subtracts, is unchecked, as are the density, the permittivity and the bonds.", "properties": {}}, "caveats": ["The potential feels no long-range field, and it sets where the ions near the interface end up, and so the interface's dipole. Melting eight pairs again in r²SCAN moved their mean barriers by up to 0.7 eV, and the standard errors leave that out.", "A stack has a gap if r²SCAN gives it over 0.3 eV at its one k-point. The others are averaged in, and the mean is unsound if they are the majority.", "By our own rule, a cell is partly crystallised if its cations' strongest Bragg peak is over half a perfect crystal's. Glassy ones have 0.15 to 0.4 of it, and some lie between.", "The hybrid's gaps of these glasses can miss those of real films by about 2 eV either way. Silica's is 9.9 eV against a measured 8.9 (Afanas'ev and Stesmans, 2000)."], "this_stack": {"electron_barrier_ev": 2.195, "hole_barrier_ev": 3.649, "r2scan_gap_at_one_k_point_ev": 1.331}, "mean_of_all_stacks": {"electron_barrier_ev": 2.43, "hole_barrier_ev": 3.416, "percent_with_a_gap": 100.0}, "partly_crystallised": false, "strongest_bragg_peak_of_the_cations": 0.151, "mean_atom_of_the_channel_faces": {"bonds_to_insulator_anions": 2.312, "bonds_to_insulator_cations": 0.188, "bonds_along_the_face": 0.0, "share_with_under_four_bonds": 0.0}, "largest_force_left_ev_angstrom": 0.102, "quench_ps": 13.8, "structure_from_learned_potential": {"lattice_angstrom": [[11.782, 0.0, 0.0], [0.0, 11.782, 0.0], [0.0, 0.0, 34.578]], "sites_fractional": [["Ga", 0.9824, 0.0208, 0.416], ["In", 0.216, 0.183, 0.436], ["Ga", 0.0056, 0.4901, 0.4089], ["In", 0.2671, 0.7853, 0.425], ["Ga", 0.5067, 0.9916, 0.4184], ["In", 0.8083, 0.3032, 0.4274], ["Ga", 0.5138, 0.5264, 0.4305], ["In", 0.7974, 0.7671, 0.433], ["As", 0.1282, 0.3516, 0.3798], ["As", 0.3856, 0.1325, 0.3865], ["As", 0.109, 0.8808, 0.3825], ["As", 0.3836, 0.632, 0.3862], ["As", 0.6251, 0.3875, 0.3908], ["As", 0.8742, 0.1478, 0.3755], ["As", 0.6285, 0.8591, 0.3837], ["As", 0.8874, 0.636, 0.3782], ["Ga", 0.0044, 0.2545, 0.3363], ["In", 0.2536, 0.0053, 0.3414], ["Ga", 0.0053, 0.7548, 0.3382], ["In", 0.25, 0.4987, 0.3419], ["Ga", 0.5024, 0.258, 0.3437], ["In", 0.7458, 0.9984, 0.3403], ["Ga", 0.5027, 0.7497, 0.3408], ["In", 0.7479, 0.5028, 0.3409], ["As", 0.1151, 0.125, 0.2981], ["As", 0.385, 0.375, 0.2981], ["As", 0.1151, 0.625, 0.2981], ["As", 0.385, 0.875, 0.2981], ["As", 0.6151, 0.125, 0.2981], ["As", 0.885, 0.375, 0.2981], ["As", 0.6151, 0.625, 0.2981], ["As", 0.885, 0.875, 0.2981], ["Ga", 0.0, 0.0, 0.2555], ["In", 0.25, 0.25, 0.2555], ["Ga", 0.0, 0.5, 0.2555], ["In", 0.25, 0.75, 0.2555], ["Ga", 0.5, 0.0, 0.2555], ["In", 0.75, 0.25, 0.2555], ["Ga", 0.5, 0.5, 0.2555], ["In", 0.75, 0.75, 0.2555], ["As", 0.1151, 0.375, 0.213], ["As", 0.385, 0.125, 0.213], ["As", 0.1151, 0.875, 0.213], ["As", 0.385, 0.625, 0.213], ["As", 0.6151, 0.375, 0.213], ["As", 0.885, 0.125, 0.213], ["As", 0.6151, 0.875, 0.213], ["As", 0.885, 0.625, 0.213], ["Ga", 0.0, 0.25, 0.1704], ["In", 0.25, 0.0, 0.1704], ["Ga", 0.0, 0.75, 0.1704], ["In", 0.25, 0.5, 0.1704], ["Ga", 0.5, 0.25, 0.1704], ["In", 0.75, 0.0, 0.1704], ["Ga", 0.5, 0.75, 0.1704], ["In", 0.75, 0.5, 0.1704], ["As", 0.1151, 0.125, 0.1278], ["As", 0.385, 0.375, 0.1278], ["As", 0.1151, 0.625, 0.1278], ["As", 0.385, 0.875, 0.1278], ["As", 0.6151, 0.125, 0.1278], ["As", 0.885, 0.375, 0.1278], ["As", 0.6151, 0.625, 0.1278], ["As", 0.885, 0.875, 0.1278], ["Ga", 0.0004, 0.0033, 0.0856], ["In", 0.2497, 0.254, 0.0838], ["Ga", 0.99, 0.506, 0.0845], ["In", 0.2508, 0.7521, 0.0844], ["Ga", 0.5046, 0.9941, 0.0872], ["In", 0.7522, 0.2578, 0.0811], ["Ga", 0.5012, 0.4954, 0.0847], ["In", 0.7506, 0.7496, 0.0825], ["As", 0.1158, 0.394, 0.0445], ["As", 0.3977, 0.121, 0.046], ["As", 0.1211, 0.8882, 0.0439], ["As", 0.3903, 0.6245, 0.0448], ["As", 0.6125, 0.3821, 0.0356], ["As", 0.9064, 0.1389, 0.0405], ["As", 0.6156, 0.8821, 0.0414], ["As", 0.8792, 0.6256, 0.0347], ["Ga", 0.0421, 0.2578, 0.9979], ["In", 0.2449, 0.034, 0.0008], ["Ga", 0.0034, 0.7689, 0.0008], ["In", 0.2448, 0.519, 0.9999], ["Ga", 0.5309, 0.2123, 0.9995], ["In", 0.7689, 0.0074, 0.0042], ["Ga", 0.4908, 0.7547, 0.0017], ["In", 0.6953, 0.5545, 0.9905], ["O", 0.67, 0.7529, 0.7146], ["O", 0.6902, 0.4884, 0.9354], ["O", 0.749, 0.5, 0.6999], ["O", 0.1876, 0.7157, 0.7041], ["O", 0.9768, 0.3478, 0.5891], ["O", 0.2953, 0.9508, 0.6742], ["O", 0.4155, 0.3465, 0.6478], ["O", 0.1191, 0.2154, 0.5406], ["O", 0.5727, 0.931, 0.9371], ["O", 0.221, 0.3463, 0.4587], ["O", 0.7683, 0.0261, 0.5297], ["Al", 0.6665, 0.2476, 0.8606], ["Al", 0.2779, 0.4026, 0.6452], ["Ta", 0.1899, 0.4167, 0.7392], ["O", 0.3086, 0.9619, 0.5438], ["Al", 0.3188, 0.637, 0.6865], ["Ta", 0.7617, 0.1414, 0.7723], ["Al", 0.5408, 0.0025, 0.7205], ["Ta", 0.0751, 0.0894, 0.7813], ["Ta", 0.9788, 0.844, 0.5612], ["O", 0.3526, 0.3231, 0.7394], ["O", 0.4417, 0.7286, 0.6778], ["Al", 0.2043, 0.7062, 0.5166], ["O", 0.373, 0.5585, 0.856], ["O", 0.2581, 0.5894, 0.4914], ["O", 0.1944, 0.0627, 0.5972], ["O", 0.8603, 0.9446, 0.4444], ["Al", 0.6522, 0.0627, 0.9314], ["O", 0.9244, 0.9666, 0.5886], ["Ta", 0.3059, 0.2837, 0.9506], ["Al", 0.1865, 0.8445, 0.678], ["O", 0.7886, 0.6057, 0.7744], ["Ta", 0.4204, 0.0189, 0.8215], ["Ta", 0.5268, 0.7447, 0.7642], ["O", 0.1292, 0.5229, 0.8793], ["O", 0.1529, 0.5405, 0.5739], ["O", 0.0954, 0.3059, 0.8711], ["Al", 0.835, 0.6554, 0.82], ["O", 0.3791, 0.1214, 0.8585], ["O", 0.7534, 0.5851, 0.8551], ["O", 0.4775, 0.8831, 0.7419], ["O", 0.258, 0.747, 0.8987], ["O", 0.9411, 0.924, 0.8811], ["O", 0.6426, 0.7852, 0.7945], ["O", 0.2085, 0.9464, 0.9516], ["O", 0.0698, 0.5158, 0.729], ["O", 0.0696, 0.6176, 0.6478], ["O", 0.3661, 0.399, 0.9813], ["O", 0.2918, 0.558, 0.6422], ["O", 0.6037, 0.0465, 0.4567], ["O", 0.0701, 0.5938, 0.4454], ["Al", 0.7069, 0.7841, 0.589], ["O", 0.8443, 0.6533, 0.4792], ["O", 0.4336, 0.1948, 0.9572], ["O", 0.2591, 0.1685, 0.679], ["O", 0.2002, 0.3435, 0.6077], ["Ta", 0.4705, 0.4509, 0.7446], ["O", 0.6248, 0.7172, 0.5519], ["O", 0.1573, 0.2576, 0.7522], ["O", 0.543, 0.595, 0.7398], ["O", 0.8081, 0.1647, 0.602], ["O", 0.0339, 0.7971, 0.9448], ["O", 0.9319, 0.1481, 0.7712], ["Ta", 0.1771, 0.6503, 0.6107], ["O", 0.6818, 0.9416, 0.5958], ["O", 0.2244, 0.1704, 0.9144], ["O", 0.034, 0.1626, 0.6472], ["O", 0.1794, 0.4206, 0.9467], ["Al", 0.3737, 0.8427, 0.5634], ["O", 0.0649, 0.959, 0.5293], ["Ta", 0.7503, 0.0313, 0.4765], ["Ta", 0.8902, 0.8715, 0.9298], ["O", 0.4854, 0.4343, 0.7966], ["O", 0.4488, 0.8849, 0.6051], ["Al", 0.9164, 0.9224, 0.8313], ["O", 0.9881, 0.2991, 0.95], ["O", 0.0783, 0.7791, 0.594], ["O", 0.7857, 0.3337, 0.8724], ["O", 0.3668, 0.7884, 0.9709], ["O", 0.033, 0.4537, 0.5198], ["O", 0.2794, 0.7276, 0.5612], ["Ta", 0.7812, 0.6347, 0.7234], ["O", 0.9294, 0.4997, 0.9107], ["O", 0.1939, 0.2063, 0.987], ["O", 0.1914, 0.4773, 0.7924], ["O", 0.4193, 0.7062, 0.7995], ["O", 0.1598, 0.1322, 0.8245], ["Al", 0.5591, 0.9829, 0.6216], ["O", 0.1719, 0.051, 0.7392], ["O", 0.2364, 0.818, 0.4844], ["O", 0.5172, 0.1219, 0.6275], ["Al", 0.6969, 0.8985, 0.8233], ["O", 0.3549, 0.8844, 0.8374], ["O", 0.8859, 0.8744, 0.9883], ["Ta", 0.5143, 0.2377, 0.666], ["Ta", 0.4211, 0.4073, 0.8503], ["O", 0.6402, 0.1363, 0.89], ["O", 0.8002, 0.1748, 0.468], ["O", 0.6842, 0.2154, 0.8105], ["Ta", 0.164, 0.0689, 0.6501], ["O", 0.6922, 0.8462, 0.4807], ["Al", 0.055, 0.6305, 0.6986], ["Ta", 0.3047, 0.4389, 0.4895], ["O", 0.5647, 0.6412, 0.4655], ["O", 0.647, 0.1278, 0.9781], ["O", 0.4903, 0.7344, 0.8865], ["O", 0.7818, 0.7577, 0.9233], ["O", 0.7654, 0.2578, 0.7355], ["Al", 0.591, 0.77, 0.673], ["O", 0.162, 0.6702, 0.9821], ["O", 0.6625, 0.7348, 0.6325], ["O", 0.6697, 0.8659, 0.8715], ["Ta", 0.2212, 0.7899, 0.949], ["O", 0.3383, 0.3414, 0.8956], ["Al", 0.3323, 0.935, 0.4913], ["Ta", 0.2946, 0.1691, 0.7338], ["Ta", 0.1225, 0.3744, 0.5622], ["Ta", 0.1756, 0.0675, 0.5392], ["O", 0.0498, 0.7038, 0.5187], ["Ta", 0.9164, 0.2542, 0.627], ["O", 0.5646, 0.3611, 0.714], ["O", 0.9216, 0.6887, 0.707], ["O", 0.8366, 0.8014, 0.8226], ["O", 0.3308, 0.5327, 0.7239], ["O", 0.196, 0.3895, 0.6859], ["O", 0.4638, 0.1306, 0.7072], ["O", 0.5972, 0.696, 0.9663], ["O", 0.839, 0.7717, 0.5647], ["Ta", 0.3563, 0.7241, 0.8546], ["O", 0.5444, 0.9223, 0.6699], ["O", 0.3708, 0.0871, 0.774], ["Ta", 0.9801, 0.5767, 0.4886], ["O", 0.5624, 0.358, 0.8649], ["O", 0.0308, 0.9511, 0.8], ["O", 0.3178, 0.3122, 0.8247], ["O", 0.8654, 0.3381, 0.6666], ["O", 0.7913, 0.0006, 0.9395], ["Ta", 0.058, 0.398, 0.9137], ["Al", 0.7943, 0.0339, 0.5794], ["O", 0.9096, 0.4358, 0.4478], ["Ta", 0.2377, 0.2199, 0.8643], ["O", 0.2604, 0.0764, 0.4902], ["O", 0.3911, 0.9164, 0.4443], ["O", 0.9757, 0.6051, 0.8195], ["O", 0.2638, 0.7756, 0.6381], ["O", 0.2794, 0.3776, 0.5375], ["Ta", 0.6151, 0.7961, 0.9152], ["Al", 0.391, 0.8554, 0.6526], ["O", 0.6683, 0.0456, 0.7407], ["O", 0.6614, 0.2773, 0.658], ["O", 0.5704, 0.9904, 0.8162], ["O", 0.4523, 0.8377, 0.5167], ["Al", 0.7351, 0.3491, 0.697], ["O", 0.4498, 0.4364, 0.4684], ["O", 0.2069, 0.707, 0.8269], ["Ta", 0.5844, 0.7537, 0.5024], ["Ta", 0.7819, 0.477, 0.893], ["Ta", 0.1252, 0.5746, 0.8296], ["O", 0.0674, 0.1072, 0.4464], ["O", 0.0816, 0.9389, 0.6649], ["O", 0.8005, 0.0064, 0.8112]]}, "structure_after_r2scan": {"lattice_angstrom": [[11.782, 0.0, 0.0], [0.0, 11.782, 0.0], [0.0, 0.0, 34.578]], "sites_fractional": [["Ga", 0.978, 0.0129, 0.4206], ["In", 0.2123, 0.1627, 0.4387], ["Ga", 0.0025, 0.4887, 0.4078], ["In", 0.2626, 0.7705, 0.4254], ["Ga", 0.5004, 0.9798, 0.4198], ["In", 0.8027, 0.2919, 0.428], ["Ga", 0.5087, 0.5105, 0.4318], ["In", 0.793, 0.761, 0.4355], ["As", 0.1251, 0.3465, 0.3819], ["As", 0.3822, 0.125, 0.3882], ["As", 0.1063, 0.8756, 0.3849], ["As", 0.3826, 0.6218, 0.3868], ["As", 0.6229, 0.3789, 0.3911], ["As", 0.8772, 0.1408, 0.3774], ["As", 0.6269, 0.8523, 0.3849], ["As", 0.8837, 0.6351, 0.379], ["Ga", 0.003, 0.2527, 0.3369], ["In", 0.2496, 0.001, 0.342], ["Ga", 0.0038, 0.7536, 0.3384], ["In", 0.2453, 0.4934, 0.3421], ["Ga", 0.4994, 0.2528, 0.3435], ["In", 0.7434, 0.9954, 0.3413], ["Ga", 0.4998, 0.7457, 0.3412], ["In", 0.7449, 0.4989, 0.3412], ["As", 0.1151, 0.125, 0.2981], ["As", 0.385, 0.375, 0.2981], ["As", 0.1151, 0.625, 0.2981], ["As", 0.385, 0.875, 0.2981], ["As", 0.6151, 0.125, 0.2981], ["As", 0.885, 0.375, 0.2981], ["As", 0.6151, 0.625, 0.2981], ["As", 0.885, 0.875, 0.2981], ["Ga", 0.0, 0.0, 0.2555], ["In", 0.25, 0.25, 0.2555], ["Ga", 0.0, 0.5, 0.2555], ["In", 0.25, 0.75, 0.2555], ["Ga", 0.5, 0.0, 0.2555], ["In", 0.75, 0.25, 0.2555], ["Ga", 0.5, 0.5, 0.2555], ["In", 0.75, 0.75, 0.2555], ["As", 0.1151, 0.375, 0.213], ["As", 0.385, 0.125, 0.213], ["As", 0.1151, 0.875, 0.213], ["As", 0.385, 0.625, 0.213], ["As", 0.6151, 0.375, 0.213], ["As", 0.885, 0.125, 0.213], ["As", 0.6151, 0.875, 0.213], ["As", 0.885, 0.625, 0.213], ["Ga", 0.0, 0.25, 0.1704], ["In", 0.25, 0.0, 0.1704], ["Ga", 0.0, 0.75, 0.1704], ["In", 0.25, 0.5, 0.1704], ["Ga", 0.5, 0.25, 0.1704], ["In", 0.75, 0.0, 0.1704], ["Ga", 0.5, 0.75, 0.1704], ["In", 0.75, 0.5, 0.1704], ["As", 0.1151, 0.125, 0.1278], ["As", 0.385, 0.375, 0.1278], ["As", 0.1151, 0.625, 0.1278], ["As", 0.385, 0.875, 0.1278], ["As", 0.6151, 0.125, 0.1278], ["As", 0.885, 0.375, 0.1278], ["As", 0.6151, 0.625, 0.1278], ["As", 0.885, 0.875, 0.1278], ["Ga", 0.0008, 0.0013, 0.0862], ["In", 0.2521, 0.2512, 0.0842], ["Ga", 0.9907, 0.5043, 0.0847], ["In", 0.2529, 0.7491, 0.0851], ["Ga", 0.5063, 0.9918, 0.0873], ["In", 0.7526, 0.2557, 0.0816], ["Ga", 0.5041, 0.4914, 0.085], ["In", 0.7521, 0.7472, 0.0828], ["As", 0.1134, 0.3865, 0.0457], ["As", 0.3953, 0.1152, 0.0466], ["As", 0.12, 0.8824, 0.0453], ["As", 0.3883, 0.6164, 0.046], ["As", 0.6123, 0.3749, 0.0359], ["As", 0.9042, 0.1333, 0.0416], ["As", 0.6144, 0.876, 0.0417], ["As", 0.8787, 0.6195, 0.0356], ["Ga", 0.0399, 0.2474, 0.0], ["In", 0.2422, 0.0241, 0.0019], ["Ga", 0.0055, 0.7592, 0.002], ["In", 0.2421, 0.5092, 0.0015], ["Ga", 0.5313, 0.2015, 0.0007], ["In", 0.771, 0.9967, 0.0053], ["Ga", 0.4881, 0.746, 0.0034], ["In", 0.6953, 0.547, 0.992], ["O", 0.6597, 0.723, 0.7163], ["O", 0.6869, 0.4784, 0.937], ["O", 0.7359, 0.4679, 0.7007], ["O", 0.1728, 0.6816, 0.706], ["O", 0.9659, 0.3124, 0.5889], ["O", 0.2857, 0.9156, 0.6768], ["O", 0.4039, 0.3116, 0.6457], ["O", 0.108, 0.1834, 0.5406], ["O", 0.5705, 0.9138, 0.9394], ["O", 0.2141, 0.3291, 0.4589], ["O", 0.7465, 0.0193, 0.5318], ["Al", 0.6606, 0.2289, 0.8617], ["Al", 0.2668, 0.3698, 0.6427], ["Ta", 0.1785, 0.3846, 0.7373], ["O", 0.3032, 0.9362, 0.5456], ["Al", 0.306, 0.6085, 0.6839], ["Ta", 0.752, 0.1161, 0.7733], ["Al", 0.5342, 0.972, 0.7206], ["Ta", 0.0659, 0.0681, 0.782], ["Ta", 0.9731, 0.8021, 0.5606], ["O", 0.3407, 0.2911, 0.7396], ["O", 0.435, 0.6966, 0.6799], ["Al", 0.1946, 0.6837, 0.5162], ["O", 0.3707, 0.5354, 0.8581], ["O", 0.2525, 0.5656, 0.4937], ["O", 0.1811, 0.0295, 0.5975], ["O", 0.8541, 0.9382, 0.4483], ["Al", 0.6495, 0.0458, 0.9331], ["O", 0.9127, 0.9327, 0.5834], ["Ta", 0.3026, 0.2716, 0.9513], ["Al", 0.175, 0.8111, 0.68], ["O", 0.7787, 0.5787, 0.775], ["Ta", 0.4117, 0.9927, 0.8219], ["Ta", 0.52, 0.7169, 0.7652], ["O", 0.1231, 0.4905, 0.8754], ["O", 0.1403, 0.5068, 0.5756], ["O", 0.085, 0.2744, 0.8744], ["Al", 0.83, 0.6323, 0.8195], ["O", 0.3705, 0.096, 0.8586], ["O", 0.7504, 0.5684, 0.8563], ["O", 0.4702, 0.8563, 0.7441], ["O", 0.2559, 0.7246, 0.9012], ["O", 0.9345, 0.9052, 0.8812], ["O", 0.6337, 0.7596, 0.7961], ["O", 0.2052, 0.9335, 0.953], ["O", 0.0539, 0.4778, 0.7276], ["O", 0.0609, 0.5844, 0.648], ["O", 0.3596, 0.3892, 0.9818], ["O", 0.2826, 0.5237, 0.6408], ["O", 0.5932, 0.037, 0.4591], ["O", 0.0654, 0.584, 0.4478], ["Al", 0.7024, 0.7477, 0.5906], ["O", 0.8387, 0.6438, 0.4816], ["O", 0.4312, 0.1862, 0.9595], ["O", 0.254, 0.1339, 0.678], ["O", 0.1861, 0.3098, 0.6065], ["Ta", 0.458, 0.4218, 0.7434], ["O", 0.6209, 0.6904, 0.5521], ["O", 0.1474, 0.2281, 0.7528], ["O", 0.5357, 0.5638, 0.7421], ["O", 0.8003, 0.1249, 0.6076], ["O", 0.0319, 0.783, 0.9455], ["O", 0.9214, 0.1274, 0.7735], ["Ta", 0.1661, 0.6193, 0.6101], ["O", 0.6756, 0.9051, 0.5971], ["O", 0.225, 0.1491, 0.9171], ["O", 0.0259, 0.1322, 0.6501], ["O", 0.1714, 0.4064, 0.9469], ["Al", 0.365, 0.8141, 0.5639], ["O", 0.0623, 0.9227, 0.5296], ["Ta", 0.7394, 0.0245, 0.4784], ["Ta", 0.8876, 0.8565, 0.9306], ["O", 0.47, 0.4032, 0.7957], ["O", 0.4381, 0.8512, 0.607], ["Al", 0.9084, 0.9, 0.8314], ["O", 0.9816, 0.2836, 0.9524], ["O", 0.0703, 0.754, 0.5977], ["O", 0.7774, 0.3164, 0.8749], ["O", 0.3633, 0.7776, 0.9727], ["O", 0.0211, 0.4312, 0.5211], ["O", 0.267, 0.7015, 0.5625], ["Ta", 0.7698, 0.6027, 0.7237], ["O", 0.9252, 0.4827, 0.9123], ["O", 0.1908, 0.1957, 0.9888], ["O", 0.1892, 0.4567, 0.7888], ["O", 0.4151, 0.6817, 0.8017], ["O", 0.1477, 0.1065, 0.8263], ["Al", 0.5517, 0.9469, 0.6219], ["O", 0.1616, 0.0246, 0.7397], ["O", 0.234, 0.7952, 0.4853], ["O", 0.5092, 0.0854, 0.6284], ["Al", 0.6891, 0.8739, 0.8243], ["O", 0.3463, 0.8601, 0.8392], ["O", 0.8904, 0.8668, 0.9895], ["Ta", 0.5024, 0.205, 0.6651], ["Ta", 0.4115, 0.3833, 0.8497], ["O", 0.6353, 0.1189, 0.8918], ["O", 0.7891, 0.1689, 0.4703], ["O", 0.679, 0.1923, 0.8121], ["Ta", 0.1535, 0.0359, 0.6501], ["O", 0.6849, 0.8355, 0.4838], ["Al", 0.0427, 0.5963, 0.6983], ["Ta", 0.3005, 0.4169, 0.49], ["O", 0.5651, 0.6231, 0.466], ["O", 0.6447, 0.1139, 0.9796], ["O", 0.4852, 0.7179, 0.8888], ["O", 0.7788, 0.7417, 0.9273], ["O", 0.7513, 0.2312, 0.7361], ["Al", 0.5827, 0.7368, 0.674], ["O", 0.1594, 0.6637, 0.9861], ["O", 0.6554, 0.6994, 0.6342], ["O", 0.669, 0.8465, 0.8733], ["Ta", 0.2181, 0.7777, 0.9506], ["O", 0.3306, 0.3204, 0.8962], ["Al", 0.3312, 0.9111, 0.4927], ["Ta", 0.2862, 0.1365, 0.733], ["Ta", 0.1097, 0.3418, 0.5603], ["Ta", 0.1667, 0.0354, 0.5385], ["O", 0.0424, 0.6802, 0.5214], ["Ta", 0.9087, 0.2213, 0.6281], ["O", 0.5503, 0.3299, 0.7133], ["O", 0.9101, 0.6557, 0.7076], ["O", 0.8303, 0.7781, 0.8229], ["O", 0.3215, 0.502, 0.7214], ["O", 0.1891, 0.3547, 0.6846], ["O", 0.4564, 0.0993, 0.7076], ["O", 0.5938, 0.684, 0.9687], ["O", 0.8377, 0.7263, 0.5704], ["Ta", 0.3515, 0.7006, 0.8568], ["O", 0.5379, 0.8898, 0.6712], ["O", 0.3609, 0.0583, 0.7741], ["Ta", 0.9652, 0.549, 0.4868], ["O", 0.5524, 0.3347, 0.865], ["O", 0.0214, 0.9289, 0.7999], ["O", 0.302, 0.2886, 0.8263], ["O", 0.855, 0.3053, 0.6675], ["O", 0.7895, 0.9862, 0.9409], ["Ta", 0.0507, 0.3771, 0.9145], ["Al", 0.7841, 0.0025, 0.5799], ["O", 0.9037, 0.4301, 0.449], ["Ta", 0.2286, 0.1944, 0.8661], ["O", 0.2584, 0.0501, 0.4913], ["O", 0.3906, 0.8963, 0.446], ["O", 0.9706, 0.5827, 0.8179], ["O", 0.2579, 0.7349, 0.6429], ["O", 0.268, 0.3506, 0.537], ["Ta", 0.612, 0.7793, 0.917], ["Al", 0.3822, 0.823, 0.6546], ["O", 0.6594, 0.017, 0.7422], ["O", 0.6491, 0.2463, 0.6579], ["O", 0.5622, 0.9659, 0.8188], ["O", 0.4465, 0.8119, 0.5187], ["Al", 0.7238, 0.3179, 0.6963], ["O", 0.4475, 0.4182, 0.47], ["O", 0.2021, 0.6818, 0.8294], ["Ta", 0.5815, 0.7339, 0.5031], ["Ta", 0.7774, 0.4612, 0.8945], ["Ta", 0.1203, 0.5498, 0.827], ["O", 0.0618, 0.0949, 0.4532], ["O", 0.0722, 0.9061, 0.6659], ["O", 0.7914, 0.9827, 0.8119]]}, "definitions": "The barrier for holes is the channel's valence edge less the insulator's, and that for electrons is the insulator's conduction edge less the channel's. By our own rule, the glass's valence edge passes over one filled level for every 20 anions, which in oxides usually puts it 0.2 to 0.7 eV under the highest, and with nitrogen can put it further. Its conduction edge passes over up to as many empty levels that are spread over fewer than ten atoms.", "run_times": ["r²SCAN and HSE06 on the channel's crystal in our DFT code (8 atoms): 279 s on 16 vCPUs (AMD EPYC).", "melt, quench and vibrations of the glass with PET-MAD, 6 runs (105 atoms): 1,544 to 1,998 s each on 4 vCPUs (AMD EPYC, Intel Xeon).", "r²SCAN relaxation of the glass in our DFT code, 6 runs (105 atoms): 143 to 488 s each on 16 vCPUs (AMD EPYC).", "levels of the glass in our DFT code, once with HSE06 and twice with dielectric-dependent PBE0, 6 runs (105 atoms): 181 to 343 s each on 16 vCPUs (AMD EPYC).", "melt and quench of the insulator on the channel with PET-MAD, 10 runs (249 atoms): 1,349 to 2,766 s each on 16 vCPUs (AMD EPYC).", "r²SCAN relaxation of the stack in our DFT code, 10 runs (249 atoms): 269 to 1,065 s each on 16 vCPUs (AMD EPYC, Intel Xeon)."]}